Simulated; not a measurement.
{"formula": "KCeCu2F8", "space_group": "I422", "property": "orbital make-up of the electronic states", "method": {"name": "r²SCAN+U (U = 1 eV on Ce), with Löwdin's projections of the states", "program": "dft", "known_error": "We haven't tested it with a U on an f shell, and without a U another choice of orbitals often changes a share by 10 to 60% of itself, and typically moves a centre by 0.1 eV, or by 0.3 for an early metal's d and 0.7 for a metal's p."}, "notes": ["The DFT code projects the states on free atoms' orbitals, made orthogonal by Löwdin's method, and our own script averages over energy, so counts and shares are approximate.", "A shell's centre is the mean energy of the middle 80% of its filled states, over all its element's atoms, and its marks are the means around their 10% and 90% points. Its count includes its share of the bonds, so a formally empty shell has one too.", "What a shell has below the lowest energy that is counted, as in the 2s bands of N, O and F, is left out, so its count can be short.", "Energies are from the valence-band top, and states are counted down to −12 eV, or −17 for K 3p. A shell may have gaps between its marks, so its centre is a mean and needn't be a level. Weight in a distant band can pull a mark far out, and the centre too.", "The U lowers the filled states of the shell that it acts on and raises the empty ones, so these figures depend on its size.", "The shares of the highest filled and the lowest empty state are means over any states that are degenerate with them. Those within 0.3 eV can differ, since a flatter band nearby can outweigh that state.", "The rest of the states lies in shells that aren't named, such as most elements' outer s, or in no orbital, as between the atoms. Most metals' empty p shells aren't projected on, so their neighbours' counts and shares take in part of that weight.", "The d shell of Ce is wide enough to take in part of the neighbours' states, so its weight in the filled states can be too high.", "These states are calculated without spin–orbit coupling, which would split Ce 4f.", "The remaining notes are on the crystal's structure and ground state.", "r²SCAN+U can choose the wrong magnetic order, or give one to a crystal that really has none."], "caution": "The crystal's structure or ground state is in some doubt; see the notes after the results.", "structure": {"cell": {"a": 5.736, "c": 10.542}, "sites": [["K", "2a", 0, 0, 0], ["Ce", "2b", 0, 0, 0.5], ["Cu", "4d", 0, 0.5, 0.25], ["F", "16k", 0.1477, 0.3121, 0.6254]], "relaxed_in": "r²SCAN+U (U = 1 eV on Ce)", "starting_structure": "a calculated one, made by putting other elements into a structure from the Materials Project or the Crystallography Open Database and relaxing it with the learned potential PET-OMat"}, "values": {"filled_shells": {"K 3p": {"electrons_per_atom": 6.0, "centre_eV": -12.49, "lower_mark_eV": -12.5, "upper_mark_eV": -12.5}, "Ce 5d": {"electrons_per_atom": 0.9, "centre_eV": -6.0, "lower_mark_eV": -7.2, "upper_mark_eV": -4.0}, "Ce 4f": {"electrons_per_atom": 1.1, "centre_eV": -0.58, "lower_mark_eV": -5.2, "upper_mark_eV": 0.0}, "Cu 3d": {"electrons_per_atom": 9.2, "centre_eV": -3.23, "lower_mark_eV": -6.2, "upper_mark_eV": -2.2}, "F 2p": {"electrons_per_atom": 5.6, "centre_eV": -5.28, "lower_mark_eV": -6.7, "upper_mark_eV": -3.6}}, "shares_within_0.3_eV_of_the_valence_band_top_percent": {"Ce 4f": 84, "Cu 3d": 11, "F 2p": 3, "the rest": 1}, "shares_within_0.3_eV_of_the_conduction_band_bottom_percent": {"Cu 3d": 68, "F 2p": 20, "Ce 4f": 8, "Ce 5d": 1, "the rest": 3}, "shares_of_the_highest_filled_state_percent": {"Ce 4f": 97, "F 2p": 2}, "shares_of_the_lowest_empty_state_percent": {"Cu 3d": 75, "F 2p": 17, "Ce 5d": 4, "the rest": 4}, "other_spins_edge_below_the_valence_band_top_eV": 2.12, "other_spins_edge_above_the_conduction_band_bottom_eV": 2.47, "top_and_bottom_have_opposite_spins": false}, "ground_state": {"method": "r²SCAN+U", "program": "dft", "energy_above_hull_meV_per_atom": 24, "magnetic_order": "ferrimagnetic", "kind_of_order_is_decided_in_this_method": false}, "notes_on_the_results": {"notes": ["The highest energy at which K 3p holds most of the states is −12.41 eV, and the next band begins 4.65 eV above that.", "The remaining notes are on the crystal's structure and ground state.", "The magnetic order is undecided, since the lowest states are too close to rank with confidence.", "An order of the f orbitals shifts atoms by up to 0.02 Å, which is averaged out in the structure that is given.", "The electrons with a U may settle in several states, and this is the lowest that a search found in this cell.", "The crystal has moments on Cu, which has no U, and in our tests on such compounds so narrow a gap in r²SCAN+U was typically a seventh of HSE06's."]}, "run_times": {"this_property": ["r²SCAN+U single point with density of states (12 atoms, 7×7×7 k-mesh, 11×11×11 k-mesh for the density of states, spin-polarised): 3.7 min on 16 vCPUs (AMD EPYC)."]}}